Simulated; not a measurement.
{"material": "amorphous Hf₈₀Al₂₀ oxynitride with 48% N", "nominal_atomic_percent": {"Al": 7.9, "Hf": 31.59, "N": 29.04, "O": 31.46}, "how_its_cells_were_made": "The learned potential PET-MAD-S 1.6 cooled 6 melts of about 102 atoms (starting temperature 4200 to 4500 K) at 93 to 300 K/ps, with its pressure corrected to DFT's, to 45% of their starting temperature, and then to 300 K in a few ps. VASP, in r²SCAN+rVV10 without spin, then relaxed each glass's atoms and volume at 0 K. Springs kept the hot anions from pairing. So fast a quench leaves more disorder than a real glass has, and the composition may really crystallise or unmix.", "cell": "Number 1 of 6. One cell's values scatter about the glass's.", "atoms_in_the_cell": {"Al": 8, "Hf": 33, "N": 30, "O": 33}, "structure": {"method": "A learned potential's quench, last relaxed in r²SCAN+rVV10 by our DFT code.", "cubic_cell_side_angstrom": 10.786, "positions_angstrom": {"Al": [[5.05, 6.91, 7.23], [9.42, 7.74, 2.57], [3.58, 9.45, 8.94], [7.96, 10.33, 8.2], [9.12, 5.9, 0.56], [5.3, 1.02, 7.32], [2.01, 5.48, 9.77], [10.47, 10.37, 6.01]], "Hf": [[3.91, 7.72, 1.07], [0.06, 4.02, 7.65], [2.84, 3.27, 2.81], [5.65, 3.0, 4.75], [1.77, 8.94, 3.99], [2.99, 0.02, 0.92], [5.16, 5.09, 10.31], [8.19, 1.79, 6.38], [10.28, 6.87, 5.34], [4.08, 7.06, 4.42], [1.0, 8.19, 0.03], [8.27, 2.65, 10.07], [10.29, 3.44, 4.05], [2.13, 4.95, 5.54], [4.41, 4.01, 7.35], [0.62, 0.1, 8.68], [0.83, 0.82, 2.78], [7.17, 7.57, 9.52], [0.3, 3.01, 0.5], [7.31, 5.71, 3.45], [9.94, 7.42, 8.25], [4.65, 10.62, 3.93], [2.06, 7.56, 7.29], [6.77, 8.56, 2.05], [7.42, 8.78, 5.59], [1.37, 6.18, 2.38], [8.11, 0.41, 3.36], [2.57, 1.84, 5.99], [9.55, 10.29, 0.39], [5.75, 2.73, 1.46], [6.06, 10.72, 10.69], [3.14, 2.62, 9.86], [7.5, 4.79, 7.16]], "N": [[8.41, 7.47, 4.35], [1.98, 1.92, 1.35], [7.95, 6.77, 1.75], [10.02, 1.38, 10.47], [1.15, 7.03, 9.08], [1.09, 3.81, 9.66], [0.64, 10.02, 1.34], [6.38, 2.86, 6.86], [2.94, 9.04, 10.63], [5.0, 9.7, 1.47], [1.53, 2.41, 4.16], [7.87, 8.55, 7.83], [7.46, 9.21, 0.04], [10.71, 8.56, 6.52], [0.58, 5.85, 6.94], [1.8, 3.47, 6.94], [6.59, 9.83, 3.85], [2.79, 7.74, 2.74], [3.81, 3.54, 5.33], [3.93, 2.1, 8.04], [2.51, 6.28, 0.57], [10.36, 9.27, 9.59], [6.52, 3.61, 10.56], [6.04, 5.74, 8.28], [3.58, 4.62, 9.16], [9.66, 3.16, 5.95], [4.52, 0.91, 5.6], [3.67, 6.03, 6.42], [10.57, 6.92, 1.21], [8.75, 6.43, 9.62]], "O": [[3.02, 5.26, 3.56], [3.69, 9.04, 4.86], [8.82, 4.52, 3.33], [6.1, 4.05, 2.93], [5.04, 10.44, 8.88], [7.42, 1.91, 4.48], [4.5, 1.36, 0.23], [0.13, 7.78, 3.54], [5.76, 7.68, 5.79], [4.07, 3.82, 0.93], [7.15, 1.13, 1.44], [1.0, 4.17, 2.08], [0.98, 0.69, 6.76], [9.79, 1.69, 2.86], [6.86, 0.12, 6.92], [4.59, 1.9, 3.06], [4.03, 7.94, 8.19], [0.43, 5.27, 4.29], [0.52, 10.47, 4.43], [5.58, 6.99, 0.08], [5.5, 7.07, 2.96], [9.31, 4.07, 0.45], [6.56, 4.95, 5.33], [2.13, 0.78, 9.77], [8.81, 9.49, 2.29], [8.72, 3.46, 8.34], [2.75, 10.61, 3.0], [8.85, 10.61, 5.19], [7.48, 0.83, 9.4], [2.1, 9.55, 8.0], [8.87, 6.16, 6.74], [1.92, 7.25, 5.2], [9.45, 0.37, 7.57]]}}, "density": {"method": "The volume that VASP's r²SCAN+rVV10 gave after the learned potential's quench.", "known_error": "It was 4% from the measured density (root mean square) in 45 oxide glasses and dense films.", "g_per_cm3": 9.34}, "thermal_conductivity": {"method": "Calculated by the harmonic theory of Allen and Feldman, in r²SCAN+rVV10 without spin, by our plane-wave PAW DFT code. That relaxed the cell's atoms again at its volume, to 0.003 eV/Å, and found its force constants by perturbation theory, at 500 eV and Γ. They were interpolated to 4×4×4 wavevectors, with the long-ranged forces of the Born charges. A mode's diffusivity sums its couplings to the others by the heat flux, and we gave that sum's delta function a Gaussian's standard deviation of 1.2 meV, which is four spacings of the lower half of the modes. The modes have Bose–Einstein statistics, and the structure is frozen at every temperature. Anharmonicity, the long free paths of sound waves, any electrons' heat and a film's interfaces are left out.", "known_error": "It usually reads low, and it failed its check on films. For about 55 bulk oxide glasses at room temperature, it gave a median 0.8 of the measured value, and 0.65 to 1.1 for eight in ten. About a quarter of those were measured as diffusivities, which we multiplied by our own heat capacities. For 19 oxide and nitride films the median was 0.8 too, but that range was 0.5 to 1.6, and it predicted the changes between one laboratory's films no better than assuming none. In–Zn and In–Ga–Zn oxides read 0.45 to 0.75, and no oxide of Hf or Zr could be checked. Other temperatures are nearly unchecked, and the cold values can be much lower still, as Si₃N₄'s was at 100 K.", "at_300_k_w_per_m_k": 0.796, "along_x_y_and_z_at_300_k_w_per_m_k": [0.858, 0.775, 0.753], "by_temperature_w_per_m_k": {"100 K": 0.373, "150 K": 0.52, "200 K": 0.639, "250 K": 0.729, "300 K": 0.796, "400 K": 0.881, "500 K": 0.93, "600 K": 0.959}}, "dielectric_response": {"method": "Perturbation theory in r²SCAN+rVV10 by our DFT code, on a shifted 2×2×2 mesh, with the ions' part from the harmonic modes at Γ. One soft mode can dominate that part in a cell.", "known_error": "These weren't themselves checked against measurements. In 356 oxide cells both constants were a median 2% above those of a method in VASP, whose static constant erred by about 25% against measured oxides. That one was 1.6 to 1.8 times too high for five of nine films with much La or Zr, and only 0.4 to 0.6 of the four highest measured constants, those of Nb₂O₅, SrTa₂O₆, LaLuO₃ and a bismuth borate.", "electronic_dielectric_constant": 5.77, "static_dielectric_constant": 24.3, "mean_born_charges_e": {"Al": 3.07, "Hf": 4.84, "N": -3.2, "O": -2.68}}, "notes_on_the_results": {"remarks": ["1 of the 6 melts showed Bragg peaks at first, and ended amorphous only when cooled again, faster."]}, "run_times": ["r²SCAN+rVV10 relaxation, perturbation theory with a field and Allen–Feldman sums in our DFT code (104 atoms): 950 s on 16 vCPUs (AMD EPYC)."]}